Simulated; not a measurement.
{"formula": "CuAl5Se8", "space_group": "F-43m", "property": "effective masses", "method": {"name": "r²SCAN without spin–orbit coupling or phonons, as the bare bands' conductivity masses, averaged over each edge's carriers at 300 K", "program": "The DFT code and BoltzTraP2 26.3.1", "known_error": "In our tests against HSE06 with spin–orbit coupling, r²SCAN's mean masses were 8% off for the electrons of 12 semiconductors and 13% off for the holes of nine, which were mostly too light."}, "notes": ["The distance to the next band is the least at one k-point, among the states within 0.1 eV of the edge.", "Coordinates of k are in the reciprocal axes of the conventional cell.", "The remaining notes are on the crystal's structure and ground state.", "r²SCAN puts Cu's and Ag's filled d levels too high, so such a compound's gap is typically 0.6 to 1.1 eV too narrow, and can close."], "caution": "The crystal's structure or ground state is in some doubt; see the notes after the results.", "structure": {"cell": {"a": 10.544}, "sites": [["Cu", "4a", 0, 0, 0], ["Al", "4c", 0.25, 0.25, 0.25], ["Al", "16e", 0.632, 0.632, 0.632], ["Se", "16e", 0.3834, 0.3834, 0.3834], ["Se", "16e", 0.8688, 0.8688, 0.8688]], "relaxed_in": "r²SCAN", "starting_structure": "a calculated one from the Materials Project"}, "values": {"electron_mass_mₑ": 0.19, "electron_density_of_states_mass_mₑ": 0.17, "effective_density_of_conduction_states_at_300_K_per_cm3": 1.8e+18, "conduction_bottom_at": "Γ", "distance_to_the_next_conduction_band_eV": 0.13, "hole_mass_mₑ": 1.1, "hole_density_of_states_mass_mₑ": 6.5, "effective_density_of_valence_states_at_300_K_per_cm3": 4.2e+20, "valence_top_at": "near k = (0.33, 0.33, 0)", "distance_to_the_next_valence_band_eV": 0.0}, "ground_state": {"method": "r²SCAN", "program": "dft", "energy_above_hull_meV_per_atom": 30, "magnetic_order": "none"}, "notes_on_the_results": {"notes": ["The remaining notes are on the crystal's structure and ground state.", "The crystal lies 30 meV per atom above another structure of this formula, one built by analogy with a form of CuIn₅Te₈, in space group C2."]}, "run_times": {"this_property": ["r²SCAN single point with band energies, 2 runs (14 atoms, 3×3×3 k-mesh): 7 s (bands at 1 k-point) and 11 s (bands at 16 k-points) on 4 vCPUs (AMD EPYC).", "r²SCAN single point with band energies, 5 runs (14 atoms, 3×3×3 k-mesh): from 10 s (bands at 78 k-points) to 40 s (bands at 320 k-points) on 16 vCPUs (AMD EPYC), summing to 1.9 min.", "BoltzTraP2, band interpolation and Boltzmann transport (14 atoms, 7 bands, 480 irreducible k-points): 10 s on 4 vCPUs (AMD EPYC).", "Together these used 32 vCPU-minutes."]}}